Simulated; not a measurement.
{"formula": "C12H6O3", "space_group": "C2/c", "property": "relaxed structure and formation energy", "method": {"name": "r²SCAN+rVV10", "program": "dft", "known_error": "On molecular and organic crystals with hydrogen in our tests, none with a Hubbard U, it put 14 formation energies 0.1 eV per atom below their measured enthalpies, and made volumes 5% too small, on average. Its competing phases and elements may have used any of our builds. Put on one zero, their energies agreed within 0.13 meV per atom in nine of ten, but about one magnetic run in fifty ended in another state."}, "notes": ["A learned potential took the relaxation's first steps, and DFT finished it. No distortion of lower symmetry was looked for, except any that an order of spins or orbitals brings, so the crystal may be unstable against one.", "The hull is built from a list of measured and predicted phases of these elements, in the same method. Most of those were relaxed by a learned potential and then loosely by DFT, which in a few left the potential's cell as it was.", "The formation energy leaves out zero-point energy, which matters with so much hydrogen.", "The cohesive energy is relative to free atoms, and not to free molecules.", "An organic compound can lie far above the hull and still keep, since its bonds change only over high barriers.", "The groups are judged by their atoms' distances, and leave out bonds to metals.", "A label such as C1 counts that element's sites, in the structure's order.", "The formation energy is relative to graphite, H₂ molecules and O₂ molecules.", "Our list of phases has no other structure of this formula, so none was compared.", "In a crystal of molecules, the gap in r²SCAN+rVV10 was typically 35 to 45% narrower than by G₀W₀ in our tests."], "values": {"formation_energy_eV_per_atom": -0.089, "energy_above_hull_meV_per_atom": 368, "cohesive_energy_eV_per_atom": 5.57, "band_gap_eV": 3.15, "gap_is_direct": true, "least_direct_gap_eV": 3.15, "density_g_per_cm3": 1.64, "volume_Å3_per_atom": 9.55, "magnetic_order": "none", "covalent_groups_of_non_metals_per_formula_unit": {"C12H6O3": 1}, "dimensions_of_bonding": 0, "is_polar": false, "nearest_neighbours_Å": {"C–H": 1.08, "C–C": 1.36, "C–O": 1.36}, "neighbours": {"C1, C2 and C4": "3 C at 1.36 to 1.45 Å", "C3, C5 and C6": "1 H at 1.08 Å, 1 O at 1.36 Å and 1 C at 1.36 Å (O–C–C 110°)", "H1, H2 and H3": "1 C at 1.08 Å", "O1 and O2": "2 C at 1.36 Å (108° apart)"}, "lowest_mixture_of_other_formulas": [{"formula": "C", "share_of_atoms": 0.571}, {"formula": "H2O", "space_group": "R-3", "share_of_atoms": 0.429, "formation_energy_eV_per_atom": -1.067, "structure_is_from": "the Materials Project"}], "energy_above_that_mixture_meV_per_atom": 368}, "measured": ["Measured at 200 K: a = 15.185 Å, b = 8.761 Å, c = 7.142 Å and β = 116.50° (Fallon et al., Chemical Science, 2012; COD 1515159). The relaxed volume is 5.7% smaller. In the measured cell, the relaxed fractional coordinates put every atom but H within 0.08 Å of its measured place, and every H within 0.14 Å. A measured place of H is often rough, above all where it was found with X-rays, which hardly see H and put it too near the atom that it is bonded to.", "Measured: volume 10.12 Å³/atom (200 K, diffraction)."], "structure": {"cell": {"a": 15.003, "b": 8.669, "c": 6.915, "beta": 116.89}, "sites": [["C", "8f", 0.0506, 0.0089, 0.2646], ["C", "8f", 0.0508, 0.2968, 0.2638], ["C", "8f", 0.0771, 0.4478, 0.271], ["C", "8f", 0.1013, 0.153, 0.278], ["C", "8f", 0.1168, 0.1044, 0.7835], ["C", "8f", 0.1942, 0.1151, 0.304], ["H", "8f", 0.1133, 0.2283, 0.7847], ["H", "8f", 0.1441, 0.5047, 0.2881], ["H", "8f", 0.2416, 0.3181, 0.6757], ["O", "4e", 0, 0.5404, 0.25], ["O", "8f", 0.2045, 0.0413, 0.808]], "relaxed_in": "r²SCAN+rVV10", "before_relaxation": {"source": "a measured one from the Crystallography Open Database", "space_group": "C2/c", "cell": {"a": 15.185, "b": 8.761, "c": 7.142, "beta": 116.5}, "sites": [["C", "8f", 0.0505, 0.0045, 0.2644], ["C", "8f", 0.0503, 0.291, 0.2636], ["C", "8f", 0.0763, 0.4391, 0.2704], ["C", "8f", 0.1005, 0.1473, 0.278], ["C", "8f", 0.1153, 0.1069, 0.7833], ["C", "8f", 0.1919, 0.1109, 0.3041], ["H", "8f", 0.1109, 0.223, 0.782], ["H", "8f", 0.1379, 0.492, 0.284], ["H", "8f", 0.2473, 0.3296, 0.677], ["O", "4e", 0, 0.5331, 0.25], ["O", "8f", 0.2031, 0.0447, 0.8084]]}}, "notes_on_the_results": {"notes": ["Its volume ends 6% smaller than in the measured structure from which it began. The calculation leaves out thermal and zero-point expansion.", "The strongest bonds, judged by their lengths, form separate C₁₂H₆O₃ groups, and the shortest contact between those is H–H at 2.36 Å. Between atoms other than H it is C–C at 3.24 Å.", "No moments survive from a start with parallel spins.", "The band gap is direct, at a point near k = (0, 0.5, 0). Here k is in the reciprocal axes of the conventional cell."]}, "run_times": {"relaxation_and_ground_state": ["The learned potential PET-MAD, first guess at the structure, which DFT may not use (42 atoms): 23 s on 4 vCPUs (AMD EPYC).", "r²SCAN+rVV10 single point (42 atoms, 24 k-points, spin-polarised): 8 s on 16 vCPUs (AMD EPYC).", "r²SCAN+rVV10 relaxation, 3 runs (42 atoms): from 9 s (30 k-points, 2 steps) to 17 s (126 k-points, 2 steps) on 16 vCPUs (AMD EPYC), summing to 42 s.", "r²SCAN+rVV10 single point with band energies, 3 runs (42 atoms, 30 k-points): from 10 s (bands at 34 k-points) to 15 s (bands at 77 k-points) on 16 vCPUs (AMD EPYC), summing to 36 s.", "Together these used 24 vCPU-minutes."]}}